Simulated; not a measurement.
{"formula": "Ni2Au", "space_group": "Fd-3m", "property": "plasma frequency and Fermi velocity", "method": {"name": "r²SCAN", "program": "The DFT code and BoltzTraP2 26.3.1", "known_error": "In our tests on 28 metals, its plasma frequencies missed the measured ones by 13% in the median and were mostly too high, most of all in the magnets Fe and FeSn, at 1.7 and 2.6 times the measured."}, "notes": ["BoltzTraP2 interpolated the bands from 220 irreducible k-points. The sums over the Fermi surface are at 300 K, without spin–orbit coupling. The plasma frequency is Drude's, unscreened. All electrons are taken to have one mean free path λ, which isn't calculated. Correlations that make electrons heavier are left out.", "These are the figures of the magnetic order that is given, and can change much with that order.", "The remaining notes are on the crystal's structure and ground state.", "r²SCAN can give a metal moments that are too large, or that the real one lacks, and can choose the wrong order."], "caution": "The crystal's structure or ground state is in some doubt; see the notes after the results.", "values": {"plasma_frequency_eV": 5.53, "rms_fermi_velocity_1e5_m_per_s": 4.26, "resistivity_times_mean_free_path_1e-16_ohm_m2": 8.05, "spin_polarisation_of_current_percent": 21}, "structure": {"origin_choice": 2, "cell": {"a": 6.731}, "sites": [["Ni", "16c", 0, 0, 0], ["Au", "8b", 0.375, 0.375, 0.375]], "relaxed_in": "r²SCAN", "starting_structure": "a calculated one from the Alexandria database"}, "ground_state": {"method": "r²SCAN", "program": "dft", "energy_above_hull_meV_per_atom": 140, "magnetic_order": "ferromagnetic", "kind_of_order_is_decided_in_this_method": false}, "notes_on_the_results": {"notes": ["The mean plasma frequency is 4.30 eV for the majority spin and 3.47 eV for the minority spin, which add in squares. In these sums the two spins have 0.17 and 0.65 states per eV and atom, with root-mean-square velocities of 7.29 and 3.00 × 10⁵ m/s. With one relaxation time, the current's spin polarisation is 21%, in favour of the majority spin.", "The remaining notes are on the crystal's structure and ground state.", "The magnetic order is undecided, since the lowest states are too close to rank with confidence."]}, "run_times": {"this_property": ["r²SCAN single point with band energies, 2 runs (6 atoms, 12×12×12 k-mesh, spin-polarised): 25 s (bands at 45 k-points) and 31 s (bands at 104 k-points) on 4 vCPUs (Intel Xeon).", "r²SCAN single point with band energies, 3 runs (6 atoms, 12×12×12 k-mesh, spin-polarised): from 16 s to 23 s (both of those: bands at 320 k-points) on 16 vCPUs (Intel Xeon), summing to 62 s.", "BoltzTraP2, band interpolation and Boltzmann transport, 3 runs (6 atoms, 17 bands): from 20 s (104 irreducible k-points) to 27 s (220 irreducible k-points) on 4 vCPUs (AMD EPYC), summing to 74 s.", "Together these used 25 vCPU-minutes."]}}